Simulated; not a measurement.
{"material": "amorphous SiO₂/largely crystalline HfO₂ with an oxide layer of 50% Al and 50% Ca", "family": "dipole layers between amorphous silica and largely crystalline hafnia", "design": {"dopant": "Ca", "codopant": "Al", "share": 50}, "added_cations_1e14_per_cm2": {"Al": 3.63, "Ca": 3.63}, "method": "Learned potentials made this structure. NEP89 quenched the two films, and PET-MAD relaxed them, and then, with every mass set to 25 u, melted the middle of the stack at 5000 K, held it at 3200 K for 4.5 ps, cooled it to 1400 K in 9 ps and then to 100 K, and relaxed it. r²SCAN at 500 eV (PAW, Γ point, dipole correction) then relaxed it for up to 12 steps, towards 0.12 eV/Å. Atoms tagged 0 stayed where the potentials put them, and those tagged 2 moved as one body. The undoped stacks' and crystalline oxides' values were calculated beforehand in the DFT code, with the same PAW files. A threshold shift is the vacuum step of a blank, which is the same stack with a layer of HfO₂, less this stack's.", "check_against_measurements": "This method missed its check: for six elements, differences between mean shifts were 0.32 V off, where 0.25 was allowed and predicting no change gives 0.44. That supports a large change's direction, and not its size. The other quantities are unchecked. Measured with Al alone, in other stacks: +40 mV for each 10¹⁴/cm² (Suarez-Segovia et al., IEEE Electron Device Letters), and +0.12 V for 0.56 nm of its oxide (Zheng et al., IEEE Transactions on Electron Devices, 2022). No measured shift was compared for Ca.", "limits": "There is no silicon channel, gate metal or fixed charge, and the layer was put at the interface by hand. The potentials have no explicit long-range electrostatics. PET-MAD's energies favour large dipoles more than r²SCAN's do, so it probably exaggerates differences between layers. The slab's free faces can set its gap. The melt's height is fixed by an assumed volume for each oxide, which the added thickness mostly repeats.", "note": "This is one small glass. Its step scatters from glass to glass by 0.6 to 1.2 V, depending on the layer, so only the mean of many is a prediction. A state's shares are as the DFT code divides it among the atoms, and another division would give other shares.", "zero_of_the_shifts": "The blank only adds HfO₂ to HfO₂, which should shift nothing, yet its vacuum step lies 0.26 ± 0.05 V from that of the stack with no layer, for an unknown cause. So the zero of these shifts is unsure by about that much, and those from the blank were mostly more negative than the measured ones.", "threshold_shift_of_all_cells_V": {"mean": -0.407, "standard_error": 0.08, "cells": 128, "mean_from_the_stack_with_no_layer": -0.143}, "r2SCAN": {"vacuum_step_hafnia_less_silica_eV": -2.023, "slab_gap_eV": 2.723, "highest_filled_state_shares": {"Si": 0.06, "O": 0.94, "Hf": 0.0, "Ca": 0.0, "Al": 0.0}, "lowest_empty_state_shares": {"Si": 0.0, "O": 0.38, "Hf": 0.61, "Ca": 0.0, "Al": 0.0}, "threshold_shift_V": 0.514, "largest_force_left_eV_per_angstrom": 0.105, "dopants": {"Al": {"effective_coordination_number": 4.09, "oxygen_bond_angstrom": 1.777, "share_of_its_oxygens_on_Si": 0.47, "share_of_its_oxygens_on_Hf": 0.71}, "Ca": {"effective_coordination_number": 4.51, "oxygen_bond_angstrom": 2.338, "share_of_its_oxygens_on_Si": 0.56, "share_of_its_oxygens_on_Hf": 0.44}}, "Si_O_Si_bridges": 41, "oxygens_on_one_Si": 14, "O_O_bonds": 0}, "structure_from_the_learned_potentials": {"cell_angstrom": [10.5, 10.5, 29.0], "elements": "Si O O O O O O Si O Si O O Si O Si Si O O O O O O O Si O Si Si Si O Si O O Si O Si O O O Si Si O O O O O O Si Si O O O O O O Si Si O O O O O Si Si O O O O Si O Si O Si O Hf Hf O Hf Hf Hf O O Hf Hf O O Hf Hf O Hf O O O O O O O Hf O Hf Hf O O O Hf O O O O O O Hf O O Hf O O O Hf O O O Hf O O O Hf O Hf O O O O O O O Hf Hf O Hf Hf O O O O Ca O Al Ca O O Al O O Al Ca Ca O Al O O O O", "tags": "000101010101000101100110101010011100000101101001111000110010110010111110122221212221221211212122211112212211221111111222222112211121212112212111111111111111111111", "positions_angstrom": [[4.192, 7.309, 6.586], [10.113, 2.678, 7.262], [5.676, 0.878, 5.464], [3.426, 5.243, 12.246], [7.445, 2.252, 6.969], [1.863, 9.359, 15.146], [2.158, 2.069, 6.74], [5.587, 10.173, 16.299], [2.629, 6.923, 6.358], [2.723, 0.623, 12.406], [1.363, 6.406, 8.686], [2.508, 8.104, 10.357], [7.486, 5.762, 8.92], [6.693, 7.176, 8.807], [5.198, 10.013, 6.283], [8.048, 0.393, 10.024], [8.448, 8.192, 6.719], [7.816, 5.22, 10.408], [6.772, 10.39, 15.276], [10.499, 6.681, 6.318], [5.989, 3.708, 5.596], [3.828, 3.429, 10.336], [0.605, 8.991, 8.405], [3.377, 1.341, 7.536], [8.743, 9.526, 13.625], [1.363, 6.176, 7.058], [8.82, 0.55, 12.97], [5.959, 2.256, 6.346], [7.746, 6.69, 19.158], [1.162, 3.162, 7.422], [6.44, 9.789, 7.304], [7.492, 1.483, 13.208], [1.166, 7.911, 9.341], [8.941, 0.173, 11.375], [8.837, 1.728, 7.566], [5.156, 6.067, 6.226], [8.263, 9.516, 9.122], [6.666, 4.734, 7.966], [5.213, 7.354, 9.424], [2.892, 6.127, 13.475], [4.788, 8.552, 5.679], [4.192, 0.136, 11.841], [4.784, 5.953, 10.1], [4.737, 2.256, 7.446], [6.501, 0.411, 10.526], [1.644, 3.34, 8.977], [6.424, 5.077, 6.372], [5.533, 9.878, 11.39], [6.049, 3.526, 14.672], [2.855, 1.116, 13.939], [2.181, 5.206, 14.569], [8.926, 6.031, 8.236], [8.643, 1.626, 9.174], [3.774, 10.405, 6.952], [4.427, 4.723, 11.093], [7.352, 2.868, 14.074], [4.245, 7.67, 8.183], [7.83, 5.786, 5.871], [5.286, 8.593, 10.434], [1.404, 4.589, 6.735], [7.593, 6.476, 12.614], [7.305, 5.038, 11.963], [8.938, 6.659, 6.726], [8.978, 0.225, 6.954], [1.712, 9.83, 12.283], [2.813, 1.052, 9.033], [0.218, 7.906, 10.922], [2.582, 2.41, 9.969], [2.137, 1.798, 11.413], [1.628, 8.328, 11.702], [5.83, 4.381, 11.837], [8.029, 9.513, 7.512], [4.363, 9.333, 15.652], [9.568, 1.494, 23.11], [4.32, 9.328, 22.009], [0.822, 7.889, 23.533], [6.069, 1.492, 23.11], [0.976, 5.61, 16.122], [9.568, 6.744, 23.109], [4.306, 9.574, 19.919], [2.57, 8.211, 21.716], [7.818, 9.33, 22.012], [2.57, 6.74, 23.106], [0.744, 4.39, 19.934], [0.816, 5.448, 23.475], [0.819, 4.077, 22.007], [9.459, 5.465, 19.343], [7.814, 5.45, 23.482], [0.797, 2.757, 17.745], [0.917, 9.468, 19.89], [7.82, 2.643, 23.536], [0.305, 3.733, 15.685], [6.07, 2.963, 21.721], [2.635, 7.228, 19.301], [7.82, 7.892, 23.536], [4.318, 7.889, 23.535], [7.818, 4.08, 22.01], [2.009, 4.51, 17.612], [7.042, 7.333, 17.352], [6.021, 0.047, 19.429], [7.894, 9.838, 19.838], [2.569, 2.96, 21.715], [4.317, 2.64, 23.534], [2.683, 0.549, 15.883], [7.814, 0.201, 23.485], [9.557, 0.241, 21.525], [6.146, 9.367, 17.635], [4.744, 1.055, 16.542], [0.822, 2.639, 23.534], [2.565, 0.236, 21.524], [2.724, 0.507, 19.411], [5.593, 3.797, 17.727], [5.336, 6.549, 17.859], [2.469, 5.349, 19.399], [0.753, 1.303, 16.167], [2.516, 9.918, 17.727], [8.393, 2.696, 15.405], [0.82, 9.327, 22.008], [9.568, 8.215, 21.721], [6.064, 0.24, 21.524], [0.816, 0.198, 23.477], [4.319, 4.078, 22.008], [2.566, 5.486, 21.523], [4.482, 1.537, 19.506], [0.893, 1.479, 19.342], [6.069, 6.741, 23.109], [6.063, 5.489, 21.523], [6.028, 5.227, 19.253], [6.629, 1.585, 18.211], [7.444, 5.367, 16.799], [4.32, 0.198, 23.48], [10.044, 9.305, 17.694], [6.07, 8.214, 21.721], [9.257, 1.692, 17.987], [9.557, 5.49, 21.524], [7.832, 3.113, 17.546], [9.723, 0.1, 19.19], [9.569, 2.965, 21.721], [2.569, 1.491, 23.107], [1.362, 8.27, 18.221], [4.319, 5.447, 23.479], [0.182, 6.569, 18.259], [7.708, 4.094, 19.635], [9.627, 4.127, 17.89], [5.007, 5.059, 15.869], [2.836, 2.052, 17.655], [7.08, 9.067, 14.193], [10.191, 9.081, 15.397], [2.259, 7.214, 16.589], [4.005, 6.933, 14.372], [4.746, 2.243, 17.911], [4.254, 4.519, 19.881], [10.064, 1.303, 13.635], [3.126, 8.141, 15.373], [8.5, 8.122, 11.331], [8.34, 5.781, 14.72], [7.212, 7.73, 15.344], [10.179, 2.25, 15.081], [10.127, 6.812, 15.377], [1.89, 7.29, 12.918], [8.069, 4.002, 13.031], [6.368, 9.225, 12.61]]}, "structure_after_r2SCAN": {"cell_angstrom": [10.5, 10.5, 29.0], "elements": "Si O O O O O O Si O Si O O Si O Si Si O O O O O O O Si O Si Si Si O Si O O Si O Si O O O Si Si O O O O O O Si Si O O O O O O Si Si O O O O O Si Si O O O O Si O Si O Si O Hf Hf O Hf Hf Hf O O Hf Hf O O Hf Hf O Hf O O O O O O O Hf O Hf Hf O O O Hf O O O O O O Hf O O Hf O O O Hf O O O Hf O O O Hf O Hf O O O O O O O Hf Hf O Hf Hf O O O O Ca O Al Ca O O Al O O Al Ca Ca O Al O O O O", "tags": "000101010101000101100110101010011100000101101001111000110010110010111110122221212221221211212122211112212211221111111222222112211121212112212111111111111111111111", "positions_angstrom": [[4.192, 7.309, 6.586], [10.113, 2.678, 7.262], [5.676, 0.878, 5.464], [3.374, 5.221, 12.117], [7.445, 2.252, 6.969], [1.871, 9.335, 15.039], [2.158, 2.069, 6.74], [5.576, 10.154, 16.16], [2.629, 6.923, 6.358], [2.716, 0.648, 12.352], [1.363, 6.406, 8.686], [2.493, 8.178, 10.28], [7.486, 5.762, 8.92], [6.693, 7.176, 8.807], [5.198, 10.013, 6.283], [8.036, 0.393, 9.999], [8.448, 8.192, 6.719], [7.821, 5.176, 10.382], [6.785, 10.414, 15.177], [10.499, 6.681, 6.318], [5.989, 3.708, 5.596], [3.879, 3.394, 10.269], [0.527, 8.96, 8.36], [3.377, 1.341, 7.536], [8.759, 9.522, 13.545], [1.363, 6.176, 7.058], [8.846, 0.54, 12.891], [5.959, 2.256, 6.346], [7.757, 6.657, 19.007], [1.162, 3.162, 7.422], [6.44, 9.789, 7.304], [7.521, 1.472, 13.108], [1.139, 7.921, 9.3], [8.956, 0.144, 11.315], [8.837, 1.728, 7.566], [5.156, 6.067, 6.226], [8.263, 9.516, 9.122], [6.666, 4.734, 7.966], [5.213, 7.354, 9.424], [2.901, 6.113, 13.355], [4.788, 8.552, 5.679], [4.182, 0.149, 11.801], [4.803, 5.936, 10.061], [4.737, 2.256, 7.446], [6.488, 0.423, 10.488], [1.644, 3.34, 8.977], [6.424, 5.077, 6.372], [5.525, 9.892, 11.352], [6.061, 3.456, 14.62], [2.85, 1.145, 13.878], [2.178, 5.186, 14.432], [8.926, 6.031, 8.236], [8.643, 1.626, 9.174], [3.774, 10.405, 6.952], [4.436, 4.699, 11.03], [7.368, 2.837, 13.996], [4.245, 7.67, 8.183], [7.83, 5.786, 5.871], [5.263, 8.591, 10.428], [1.404, 4.589, 6.735], [7.584, 6.48, 12.556], [7.297, 5.033, 11.926], [8.938, 6.659, 6.726], [8.978, 0.225, 6.954], [1.694, 9.867, 12.22], [2.813, 1.052, 9.033], [0.221, 7.906, 10.892], [2.592, 2.416, 9.946], [2.134, 1.841, 11.391], [1.634, 8.365, 11.638], [5.815, 4.389, 11.828], [8.029, 9.513, 7.512], [4.384, 9.308, 15.47], [9.557, 1.436, 22.941], [4.309, 9.27, 21.84], [0.811, 7.831, 23.364], [6.058, 1.435, 22.941], [0.991, 5.578, 15.988], [9.557, 6.686, 22.94], [4.3, 9.53, 19.751], [2.559, 8.153, 21.547], [7.807, 9.273, 21.843], [2.559, 6.683, 22.937], [0.736, 4.312, 19.755], [0.805, 5.39, 23.306], [0.808, 4.019, 21.838], [9.462, 5.423, 19.18], [7.803, 5.392, 23.313], [0.786, 2.738, 17.646], [0.906, 9.407, 19.73], [7.809, 2.585, 23.367], [0.316, 3.717, 15.54], [6.059, 2.905, 21.552], [2.632, 7.189, 19.155], [7.81, 7.834, 23.367], [4.308, 7.831, 23.366], [7.807, 4.022, 21.841], [2.026, 4.479, 17.463], [7.017, 7.322, 17.242], [6.011, 0.007, 19.271], [7.88, 9.779, 19.673], [2.558, 2.903, 21.546], [4.306, 2.582, 23.365], [2.668, 0.529, 15.783], [7.803, 0.143, 23.316], [9.546, 0.184, 21.356], [6.114, 9.327, 17.487], [4.712, 1.012, 16.443], [0.811, 2.581, 23.365], [2.554, 0.179, 21.355], [2.721, 0.474, 19.268], [5.588, 3.766, 17.592], [5.313, 6.521, 17.737], [2.467, 5.314, 19.246], [0.742, 1.28, 16.076], [2.529, 9.873, 17.594], [8.424, 2.653, 15.301], [0.809, 9.269, 21.839], [9.557, 8.157, 21.552], [6.054, 0.182, 21.355], [0.805, 0.14, 23.308], [4.308, 4.02, 21.838], [2.555, 5.428, 21.354], [4.475, 1.501, 19.387], [0.877, 1.415, 19.201], [6.058, 6.683, 22.94], [6.052, 5.432, 21.354], [6.022, 5.19, 19.098], [6.606, 1.551, 18.067], [7.411, 5.352, 16.673], [4.309, 0.14, 23.311], [10.043, 9.267, 17.542], [6.059, 8.156, 21.552], [9.234, 1.675, 17.884], [9.546, 5.432, 21.354], [7.817, 3.08, 17.404], [9.713, 0.048, 19.033], [9.558, 2.907, 21.552], [2.558, 1.434, 22.938], [1.379, 8.227, 18.066], [4.308, 5.389, 23.31], [0.198, 6.528, 18.114], [7.712, 4.062, 19.478], [9.614, 4.118, 17.707], [4.983, 5.029, 15.746], [2.824, 2.028, 17.559], [7.104, 9.078, 14.118], [10.2, 9.038, 15.27], [2.292, 7.175, 16.438], [4.036, 6.885, 14.254], [4.742, 2.215, 17.796], [4.244, 4.473, 19.717], [10.103, 1.29, 13.525], [3.141, 8.118, 15.226], [8.51, 8.131, 11.262], [8.356, 5.782, 14.637], [7.272, 7.746, 15.26], [10.206, 2.228, 14.968], [10.16, 6.794, 15.235], [1.944, 7.33, 12.842], [8.067, 3.997, 12.978], [6.374, 9.239, 12.556]]}, "run_times": ["melt and quench of 2 cells with the learned potential PET-MAD, 64 runs (162 atoms): 1,917 to 4,628 s each on 4 vCPUs (AMD EPYC, Intel Xeon).", "r²SCAN relaxation, 128 runs (162 atoms): 103 to 1,247 s each on 16 vCPUs (AMD EPYC, Intel Xeon).", "HSE06 single point, 4 runs (162 atoms): 404 to 486 s each on 16 vCPUs (AMD EPYC)."]}